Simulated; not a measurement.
{"material": "amorphous As₂₄Te₇₆", "nominal_atomic_percent": {"As": 24.0, "Te": 76.0}, "how_its_cells_were_made": "A learned potential (a NEP) made 4 melts of about 100 atoms. Molecular dynamics on the forces of r²SCAN+rVV10, by the DFT code at Γ and a low cutoff, cooled them from 1200 to 300 K at 14 K/ps, under 0.3 GPa. The same functional and build, without spin, then relaxed each glass's atoms and volume at 0 K. The load was chosen to bring six trial glasses near their measured densities when a learned potential cooled them. So fast a quench leaves more disorder than a real glass has, and keeps some of its melt's bonds. The composition may really crystallise or unmix.", "cell": "Number 2 of 4. One cell's values scatter about the glass's.", "atoms_in_the_cell": {"As": 24, "Te": 76}, "structure": {"method": "A quench on DFT's forces, last relaxed in r²SCAN+rVV10 by the DFT code.", "cubic_cell_side_angstrom": 15.273, "positions_angstrom": {"As": [[13.32, 3.2, 14.58], [12.34, 8.26, 14.34], [3.85, 9.2, 11.7], [8.53, 4.67, 10.86], [4.46, 14.87, 4.6], [8.45, 3.67, 2.67], [0.18, 8.44, 1.21], [14.24, 13.36, 3.12], [4.97, 12.08, 10.25], [7.05, 9.29, 1.79], [6.34, 4.59, 3.64], [2.45, 11.97, 9.97], [2.25, 7.77, 4.1], [3.85, 1.11, 1.45], [7.72, 12.48, 6.06], [11.36, 9.95, 8.2], [5.1, 3.92, 9.37], [1.94, 9.72, 13.21], [5.68, 15.06, 2.47], [3.26, 4.95, 6.14], [3.0, 5.4, 3.66], [2.31, 13.81, 4.04], [5.01, 13.01, 1.24], [12.22, 2.36, 10.4]], "Te": [[9.7, 5.84, 1.98], [9.77, 5.22, 13.18], [1.84, 14.39, 9.22], [8.55, 9.08, 14.05], [7.45, 11.94, 1.78], [2.11, 14.36, 1.46], [1.7, 10.76, 2.08], [1.93, 2.42, 14.37], [13.06, 5.32, 7.48], [12.69, 12.78, 1.06], [5.64, 8.67, 4.01], [13.4, 12.55, 9.63], [12.83, 3.57, 3.94], [11.82, 2.14, 1.83], [0.43, 5.9, 3.69], [4.34, 6.7, 12.36], [7.19, 6.65, 5.0], [10.59, 9.33, 0.65], [10.85, 14.6, 2.03], [15.07, 2.09, 0.9], [5.8, 14.38, 9.28], [12.2, 1.01, 13.54], [2.77, 4.69, 10.37], [9.35, 10.89, 4.76], [5.48, 14.3, 14.24], [14.46, 14.8, 13.19], [6.88, 7.4, 10.88], [3.48, 11.33, 6.52], [3.06, 7.52, 6.59], [5.39, 12.18, 4.61], [12.71, 2.6, 7.76], [12.44, 13.96, 4.93], [8.19, 14.65, 15.09], [6.22, 6.17, 8.52], [10.44, 6.02, 8.39], [6.15, 2.77, 5.54], [12.66, 4.78, 11.25], [3.21, 2.16, 3.77], [14.29, 10.04, 14.73], [3.83, 0.35, 10.7], [8.75, 11.34, 9.88], [14.59, 13.94, 6.72], [15.26, 8.5, 11.89], [0.77, 4.13, 6.46], [3.24, 4.61, 0.16], [11.55, 14.49, 9.87], [7.68, 6.45, 14.55], [5.32, 10.36, 8.3], [12.38, 11.03, 11.94], [9.99, 1.02, 6.23], [0.24, 10.07, 8.08], [5.43, 10.28, 13.49], [8.66, 1.96, 14.17], [9.41, 13.61, 8.32], [0.99, 0.49, 5.21], [13.33, 9.01, 6.72], [8.24, 12.61, 12.21], [8.2, 2.91, 7.37], [0.2, 1.25, 11.17], [6.3, 3.49, 11.66], [1.22, 7.86, 9.43], [4.78, 8.9, 0.58], [9.63, 8.81, 6.55], [10.89, 12.82, 13.26], [9.59, 2.17, 10.53], [1.86, 12.27, 12.5], [13.5, 8.67, 2.92], [15.08, 10.98, 4.05], [8.24, 14.72, 4.73], [11.14, 8.09, 10.06], [10.9, 5.51, 4.46], [6.88, 3.26, 0.58], [13.35, 6.51, 0.77], [15.06, 3.81, 12.58], [1.81, 2.66, 8.6], [1.82, 6.51, 14.01]]}}, "density": {"method": "The volume that r²SCAN+rVV10 gave in the DFT code, after its own quench.", "known_error": "It wasn't checked against measurements of glasses with Sb or Te.", "g_per_cm3": 5.36}, "thermal_conductivity": {"method": "Calculated by the harmonic theory of Allen and Feldman, in r²SCAN+rVV10 without spin, by a plane-wave PAW code. That relaxed the cell's atoms again at its volume, to 0.003 eV/Å, and found its force constants by perturbation theory, at 300 eV and Γ. They were interpolated to 4×4×4 wavevectors, with the long-ranged forces of the Born charges. A mode's diffusivity sums its couplings to the others by the heat flux, and we gave that sum's delta function a Gaussian's standard deviation of 0.27 meV, which is four spacings of the lower half of the modes. The modes have Bose–Einstein statistics, and the structure is frozen at every temperature. Anharmonicity, the long free paths of sound waves, any electrons' heat and a film's interfaces are left out.", "known_error": "It usually reads low, and it failed its check on changes. For about 35 chalcogenide glasses and films at room temperature, it gave a median of about 0.75 of the measured value, and 0.6 to 1.15 for eight in ten. Most bulk selenides read about 0.7, as did Ge₂Sb₂Te₅, the best-measured film, while one laboratory's films and two Te-rich glasses mostly read high. It followed the changes among bulk Ge–Ga–Se glasses, but among like tellurides it did worse than assuming none. Other temperatures are unchecked, and many such glasses soften or crystallise below 600 K. Those checks were on cells that learned potentials had cooled, and none has tested cells that DFT cooled.", "at_300_k_w_per_m_k": 0.115, "along_x_y_and_z_at_300_k_w_per_m_k": [0.121, 0.108, 0.115], "by_temperature_w_per_m_k": {"100 K": 0.109, "150 K": 0.113, "200 K": 0.114, "250 K": 0.114, "300 K": 0.115, "400 K": 0.115, "500 K": 0.115, "600 K": 0.115}}, "run_times": ["r²SCAN+rVV10 relaxation, perturbation theory with a field and Allen–Feldman sums in the DFT code (100 atoms): 2,422 s on 16 vCPUs (Intel Xeon)."]}